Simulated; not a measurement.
{"formula": "BaCeAg2Br8", "space_group": "P-1", "property": "relaxed structure and formation energy", "method": {"name": "r²SCAN+rVV10", "program": "dft", "known_error": "On compounds with a large volume per atom in our tests, it missed measured formation enthalpies by 0.06 eV per atom and volumes by 1.7% on average. Its competing phases and elements may have used any of our builds. Put on one zero, their energies agreed within 0.13 meV per atom in nine of ten, but about one magnetic run in fifty ended in another state."}, "notes": ["The hull is built from a list of measured and predicted phases of these elements, in the same method. Most of those were relaxed by a learned potential and then loosely by DFT, which in a few left the potential's cell as it was.", "In our tests the cohesive energies of 22 transition metals missed by 0.4 eV per atom on average, and a compound carries its elements' errors in proportion.", "A label such as Br1 counts that element's sites, in the structure's order.", "Our list of phases has no other structure of this formula, so none was compared.", "r²SCAN leaves the 4f electron of trivalent Ce at the Fermi level, which can make an insulator a metal. A partly filled 4f shell has several states in r²SCAN, and a calculation can end in one that is up to 0.1 eV per atom above the lowest.", "r²SCAN+rVV10 puts Cu's and Ag's filled d levels too high, so such a compound's gap is typically 1 to 2 eV too narrow, and can close."], "caution": "Some of these results are doubtful; see the notes after them.", "values": {"formation_energy_eV_per_atom": -1.456, "energy_above_hull_meV_per_atom": 67, "cohesive_energy_eV_per_atom": 3.52, "band_gap_eV": 0.36, "gap_is_direct": true, "least_direct_gap_eV": 0.36, "density_g_per_cm3": 4.81, "volume_Å3_per_atom": 32.56, "magnetic_order": "none", "dimensions_of_bonding": 3, "is_polar": false, "nearest_neighbours_Å": {"Ag–Br": 2.6, "Ce–Br": 2.76, "Ba–Br": 3.19}, "neighbours": {"Ag": "4 Br (2 at 2.60, 1 at 2.83 and 1 at 2.94 Å) [AgBr₄, with angles of 92 to 165°]", "Ba": "6 Br (2 at 3.19, 2 at 3.23 and 2 at 3.34 Å) [BaBr₆ octahedron, angles 72 to 108°; 2 more Br at 4.25 Å]", "Ce": "6 Br (2 at 2.76, 2 at 2.78 and 2 at 2.86 Å) [CeBr₆ octahedron, angles 86 to 94°]", "Br1": "1 Ce at 2.86 Å, 1 Ag at 2.94 Å and 1 Ba at 3.34 Å", "Br2": "1 Ce at 2.78 Å and 1 Ba at 3.23 Å", "Br3": "1 Ag at 2.60 Å and 1 Ce at 2.76 Å", "Br4": "2 Ag at 2.60 and 2.83 Å (88° apart) and 1 Ba at 3.19 Å"}, "shortest_distances_of_other_pairs_Å": {"Ag–Ag": 3.78, "Ag–Ce": 3.9}, "lowest_mixture_of_other_formulas": [{"formula": "Ag3Br4", "space_group": "C2/m", "share_of_atoms": 0.389, "formation_energy_eV_per_atom": -0.397, "structure_is_by_analogy": true}, {"formula": "BaBr2", "space_group": "Pnma", "share_of_atoms": 0.25, "formation_energy_eV_per_atom": -2.556, "structure_is_from": "the Materials Project"}, {"formula": "CeBr3", "space_group": "P6_3/m", "share_of_atoms": 0.222, "formation_energy_eV_per_atom": -2.185, "structure_is_from": "the Materials Project"}, {"formula": "CeBr4", "space_group": "I4_1/a", "share_of_atoms": 0.139, "formation_energy_eV_per_atom": -1.754, "structure_is_by_analogy": true}], "energy_above_that_mixture_meV_per_atom": 67}, "structure": {"cell": {"a": 6.572, "b": 6.95, "c": 9.387, "alpha": 111.45, "beta": 90.89, "gamma": 100.55}, "sites": [["Ag", "2i", 0.5235, 0.7175, 0.1961], ["Ba", "1a", 0, 0, 0], ["Ce", "1b", 0, 0, 0.5], ["Br", "2i", 0.0765, 0.7142, 0.2075], ["Br", "2i", 0.1317, 0.7701, 0.6582], ["Br", "2i", 0.3891, 0.2461, 0.5233], ["Br", "2i", 0.4631, 0.2711, 0.0777]], "relaxed_in": "r²SCAN+rVV10", "before_relaxation": {"source": "a calculated one from the Alexandria database", "space_group": "P-1", "cell": {"a": 6.97, "b": 7.508, "c": 9.442, "alpha": 108.77, "beta": 90.12, "gamma": 100.16}, "sites": [["Ag", "2i", 0.4889, 0.662, 0.1872], ["Ba", "1a", 0, 0, 0], ["Ce", "1b", 0, 0, 0.5], ["Br", "2i", 0.1053, 0.7553, 0.2211], ["Br", "2i", 0.1289, 0.7876, 0.6628], ["Br", "2i", 0.3645, 0.238, 0.5351], ["Br", "2i", 0.4286, 0.2648, 0.067]]}}, "notes_on_the_results": {"notes": ["DFT reaches this structure both by itself and after a learned potential has taken the relaxation's first steps. No distortion of lower symmetry was looked for, except any that an order of spins or orbitals brings, so the crystal may be unstable against one.", "With a gap as narrow as this crystal's, r²SCAN+rVV10 can put the wrong valley lowest, as it does in Ge.", "Through its 4 Br, Ag shares an edge with 1 Ag, and corners with 3 Ba and 2 Ce. Through its 6 Br, Ba shares edges with 2 Ce, and corners with 6 Ag. Through its 6 Br, Ce shares edges with 2 Ba, and corners with 4 Ag.", "The formation energy is relative to fcc Ag, bcc Ba, fcc Ce and solid Br₂.", "No lower state came from starting with parallel or opposed spins.", "The band gap is direct, at the zone-boundary point k = (0, 0, 0.5). The conduction bands are as low at the zone-boundary point k = (0, 0.5, 0), to within 0.01 eV. Here k is in the reciprocal axes of the conventional cell.", "Its Ce comes out tetravalent, with no moment, which is doubtful in a compound without N, O, F or Cl: in our tests Ce was trivalent in all 30 such compounds that had a gap and a measured structure, though most of their formulas ask for that. So the real crystal, if it exists, may have moments on Ce, and then a narrower gap or none, whatever the method's usual error."]}, "run_times": {"relaxation_and_ground_state": ["The learned potential PET-MAD, first guess at the structure, which DFT may not use (12 atoms): 16 s on 4 vCPUs (AMD EPYC).", "r²SCAN+rVV10 single point, 22 runs: from 6 s (12 atoms, 60 k-points, light settings) to 47 s (24 atoms, 30 k-points, spin-polarised, light settings) on 16 vCPUs, summing to 7.2 min.", "r²SCAN+rVV10 relaxation, 3 runs (12 atoms): from 11 s (24 k-points, 2 steps) to 18 s (24 k-points, 6 steps) on 16 vCPUs, summing to 42 s.", "r²SCAN+rVV10 single point with band energies, 2 runs (12 atoms, 72 k-points): 9 s (bands at 52 k-points) and 23 s (bands at 195 k-points) on 16 vCPUs.", "Together these used 2.3 vCPU-hours."]}}